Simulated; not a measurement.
{"formula": "BaCaCoO4", "space_group": "P2_1/m", "property": "band gap and magnetic moments under pressure", "method": {"name": "r²SCAN+U (U = 2.3 eV on Co), from cells of slightly less and more volume with the shape and atoms relaxed, at 0 K", "program": "dft", "known_error": "In our tests of r²SCAN on nine mostly stiff crystals without moments, the gap's dE/d ln V was on average 1.0 eV from the measured one and its dE/dP 7 meV per GPa, though a soft crystal's error per GPa can be many times that, and those tests say nothing of a magnet's slopes."}, "notes": ["The remaining notes are on the crystal's structure and ground state.", "In our tests on oxides, the gap in r²SCAN with a U missed measured ones by 0.5 eV on average, and was about as often too wide as too narrow.", "r²SCAN+U can choose the wrong magnetic order, or give one to a crystal that really has none."], "caution": "Some of these results are doubtful; see the notes after them.", "values": {"gap_slope_with_pressure_meV_per_GPa": -14.9, "gap_slope_with_log_volume_eV": 0.83, "least_direct_gap_slope_with_log_volume_eV": 0.72, "log_moment_slope_with_log_volume": 0.05, "hydrostatic_bulk_modulus_GPa": 55.5}, "structure": {"cell": {"a": 5.673, "b": 5.771, "c": 7.158, "beta": 108.22}, "sites": [["Ba", "2e", 0.2196, 0.25, 0.4317], ["Ca", "2e", 0.3014, 0.25, 0.9589], ["Co", "2e", 0.7483, 0.25, 0.8246], ["O", "2e", 0.9388, 0.25, 0.6661], ["O", "2e", 0.9458, 0.25, 0.0687], ["O", "4f", 0.4675, 0.5115, 0.219]], "relaxed_in": "r²SCAN+U (U = 2.3 eV on Co)", "starting_structure": "a calculated one from the Alexandria database"}, "ground_state": {"method": "r²SCAN+U", "program": "dft", "energy_above_hull_meV_per_atom": 99, "band_gap_eV": 1.91, "magnetic_order": "antiferromagnetic"}, "notes_on_the_results": {"notes": ["With 2% less and more volume (steps of 0.02 in ln V), and the shape and atoms relaxed, in the same magnetic order, the pressure changes by +1.15 and −1.07 GPa, which is a bulk modulus of 55.5 GPa. Each 1% of volume changes a by 0.34%, b by 0.55% and c by 0.05%, and the angles too.", "The r²SCAN+U gap changes by −19 meV when squeezed and by +14 meV when stretched, so dE/d ln V is 0.83 eV and dE/dP is −14.9 meV per GPa.", "The least direct gap changes by −16 meV when squeezed and by +13 meV when stretched, so its dE/d ln V is 0.72 eV and its dE/dP is −12.9 meV per GPa.", "The integral of the spin density's size, which is 0.73 μB per atom, changes by −0.12% when squeezed and by +0.10% when stretched, so d ln m/d ln V is 0.05.", "A slope of under 1 eV in the volume is within the method's error, so even its sign is unsure."]}, "run_times": {"this_property": ["r²SCAN+U relaxation in a fixed cell, 11 runs (28 atoms, 96 k-points, spin-polarised): from 78 s (2 steps) to 2.8 min (5 steps) on 16 vCPUs (AMD EPYC), summing to 22 min.", "r²SCAN+U single point with band energies, 3 runs (28 atoms, 96 k-points, bands at 82 k-points, spin-polarised): 69 to 86 s each on 16 vCPUs (AMD EPYC), summing to 3.8 min.", "Together these used 6.8 vCPU-hours."]}}